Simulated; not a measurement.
{"fragment": "RhCl2", "formula": "RhCl2", "face": "MnP-type RhSi(011)", "about": "Part of a network of reactions for the thermal atomic layer deposition of RhSi on itself. The slab was cut from the crystal at rev-vdW-DF2's lattice (a = 5.570, b = 3.107, c = 6.393 Å), and is 7.0 Å thick, with its lowest 50% of atoms held and Si outermost. In rev-vdW-DF2 it had the lowest surface energy of 38 endings of 9 low-index faces that aren't polar, each in its smallest cell, at chemical potentials midway between those of the film's equilibria with its two neighbouring solids. In rev-vdW-DF2's tests of this slab with Cl, CO and an adatom, a finer k-mesh than the energies' moved an energy of adsorption by up to 0.02 eV (1.2%), and more held layers by 0.05 eV (3.8%), where the percentages are of those energies' mean size. The film is taken to be this form of the crystal, though it may grow in another, or be amorphous.", "method": "Plane-wave PAW DFT. rev-vdW-DF2 made the structures and vibrations, from starts that learned potentials proposed, and r²SCAN+rVV10, optB88-vdW and RPBE are single points on those structures. optB88-vdW is close kin to rev-vdW-DF2, so their agreement shows little, and RPBE has no dispersion, so it binds large fragments too weakly. A star marks what is adsorbed. Each fragment is alone in its cell on a clean face, where a film that grows is crowded and rough. Energies are electronic, with no zero-point energy unless they say so. The slab is Rh48Si48, with its lowest 48 atoms held, in a cell of 1.58 nm² by 22.5 Å, with a dipole correction. Its k-mesh is 2×2 shifted for structures and 2×2 shifted for energies, which are extrapolated from a Gaussian smearing of 0.2 eV. Each energy had a search for lower electronic states. rev-vdW-DF2's also tested for a magnet, and the other methods have spin only where it found one. Free molecules and solids were relaxed in rev-vdW-DF2 too, in cells and meshes of their own, and each method has one cutoff for them and the slab. Atoms count as bonded within 1.22 times the sum of their covalent radii plus 0.1 Å, and hollows of different stacking aren't told apart. Wavenumbers are with the slab held still, so by the reduced mass the stretch of a bond to one of its atoms is too low, by up to about half where that atom is much the lighter.", "search": "The learned potential PET-MAD relaxed 112 starts, which were made by docking it at random sites. It then tried 64 changes to the lowest. Another learned potential relaxed 144 more starts. DFT relaxed 6 of the proposed structures.", "known_errors": ["Against 9 binding energies of H, O and small molecules on Ru, Rh and Ir, derived from measurements, the mean absolute error was 0.33 eV (29% of the mean size) in rev-vdW-DF2, 0.49 (43%) in r²SCAN+rVV10, 0.33 (29%) in optB88-vdW and 0.29 (25%) in RPBE. In rev-vdW-DF2, all of them were too strong. RPBE's error is mostly that of NH₃ and two alkanes, which it binds too weakly or not at all. In rev-vdW-DF2, 7 differences between them of over 0.2 eV (0.61 on average) were 25% off, and 100% had the right sign. So rev-vdW-DF2 missed our pass mark (0.2 eV and 25%, with differences under 50% off and 85% right in sign). Trends between faces are barely tested. No measured case had a halogen, a precursor or a large ligand, or was on Mo or a compound.", "In all 26 whole reactions that were checked against tabulated enthalpies (of metal halides, carbonyls and RuO₄), all four methods put the way from the gaseous precursor to the film too far uphill, by a mean 1.6 to 1.9 eV a molecule (47% to 57% of the mean size). Their spread doesn't show this error, and how it's shared among the steps is unknown.", "A random 75 early fragments were searched again, about three times as hard and from another seed. In rev-vdW-DF2 that found a state over 0.1 eV lower (3% of a mean formation energy) in 6 of them, by at most 0.8 eV. The larger ones among them had had about 50 to 65 starts on PET-MAD, where later ones have 112."], "first_starts_that_became_something_else_on_PET-MAD": {"RhCl* + Cl*": 18}, "formation_energy_eV": {"reaction": "Rh(solid) + 2 HCl(g) → RhCl2* + H2(g)", "rev-vdW-DF2": -1.64, "r²SCAN+rVV10": -1.78, "optB88-vdW": -1.78, "RPBE": -0.87, "range": "0.91 eV, 60% of their mean size (0.14 eV without RPBE)", "signs": "agree"}, "in_rev-vdW-DF2": {"bonded": "Rh to 4 Rh and 2 Si; Cl to 1 Rh (×2)", "bonds_to_the_slab_Å": {"Rh1–Si(s)": [2.22, 2.37], "Rh1–Rh(s)": [2.65, 2.79, 2.9, 2.96], "Cl2–Rh(s)": [2.69], "Cl3–Rh(s)": [2.6]}, "own_bonds_Å": {"Rh1–Cl2": 2.33, "Rh1–Cl3": 2.37}, "bader_charge_e": -1.2, "bader_charges_e": {"Rh1": -0.3, "Cl2": -0.46, "Cl3": -0.45}, "work_function_eV": {"clean": 4.84, "with_it": 5.3}, "d_band_centre_of_the_bonded_atoms_when_clean_eV": -2.06, "largest_move_of_a_slab_atom_Å": 0.3, "wavenumbers_cm-1": "58 74 100 118 146 155 179 265 306", "poses_and_their_eV_above_it_on_the_structures_mesh": [["Rh to 4 Rh and 2 Si; Cl to 1 Rh (×2)", 0.0], ["Rh to 2 Rh and 2 Si; Cl to 1 Si (×2)", 0.25], ["Rh to 2 Rh and 2 Si; Cl to 1 Si; Cl to 1 Rh", 0.28]], "structure_Å": "Rh1 0.00 0.00 0.90; Cl2 -0.09 1.94 2.20; Cl3 -1.13 -1.81 1.95; Si(s) -0.13 0.15 -1.46; Rh(s) -2.44 -0.15 -0.77; Rh(s) 1.97 1.27 -0.80; Rh(s) -0.70 2.37 -0.38; Rh(s) -0.44 -2.18 -0.53; Si(s) 1.84 -1.04 0.24"}, "doubts": ["Some of these results are doubtful; see the notes after them."], "notes_on_the_results": {"doubts": ["In DFT 3 of its 6 starts didn't stay whole, and the lowest of those became RhCl* + Cl*, so this minimum may be a high and short-lived one, whose energy is no guide to how strongly the face binds it."]}, "run_times": ["a search for a fragment's poses with the learned potential PET-MAD (99 atoms): 628 s on 16 vCPUs (AMD EPYC).", "relaxations with a learned potential, and not DFT (99 atoms): 15 s on one shared H100.", "rev-vdW-DF2 relaxation of a slab, 7 runs (96 to 99 atoms): 34 to 480 s each on 16 vCPUs (AMD EPYC, Intel Xeon).", "rev-vdW-DF2 single point on a slab, with a search for lower electronic states, 3 runs (96 to 99 atoms): 20 to 332 s each on 16 vCPUs (AMD EPYC).", "r²SCAN+rVV10 single point on a slab, with a search for lower electronic states, 2 runs (96 to 99 atoms): 98 to 102 s each on 16 vCPUs (AMD EPYC).", "optB88-vdW single point on a slab, with a search for lower electronic states, 2 runs (96 to 99 atoms): 29 to 34 s each on 16 vCPUs (AMD EPYC).", "RPBE single point on a slab, with a search for lower electronic states, 2 runs (96 to 99 atoms): 19 to 30 s each on 16 vCPUs (AMD EPYC).", "rev-vdW-DF2 force constants of an adsorbate by finite differences in the DFT code (99 atoms): 736 s on 16 vCPUs (Intel Xeon)."]}